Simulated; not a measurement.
{"material": "ZrO2 with Pb on 3.12% of the cation sites and compensating vacancies on 1.56% of the O sites, stress-free", "series": ["ZrO2 with 1 X on cation sites and 1 anion vacancy, in a cell of 32 formula units, stress-free: the element X changes", "Fluorite oxides with 1 Pb on cation sites and 1 anion vacancy, in a cell of 32 formula units, stress-free: the host changes", "ZrO2 with n Pb on cation sites and n anion vacancies, in a cell of 32 formula units, stress-free: the number n changes"], "method": "Plane-wave PAW DFT in our DFT code, with static nuclei, in a neutral periodic cell of 32 formula units, Zr31PbO63. Structures were searched with the learned potential PET-MAD, which also proposed the steps, and relaxed on r²SCAN+rVV10's forces at the k-point (¼, ¼, ¼). Values in r²SCAN, PBEsol and LDA are each relaxed again in that functional, on its own lattice, and HSE06's are single points on the r²SCAN+rVV10 structures. Energies, gaps and charges are taken on four k-points that include Γ, after a search for lower electronic states, which also tries spin in the main method, and in the others if the gap is narrow. A gap is between the last filled and the first empty level there, a defect's included. The smooth cutoff is centred at 570 eV, or 510 eV in HSE06. The cell's edges are free and its angles held. The polar phase's long axis is a, its polar and spacer layers alternate along b, and its polar axis is c. Space groups are those of the pure oxides. The starting state was tested for a plateau by relaxing its atoms further, towards 0.001 eV/Å, and then its cell if they moved, and any fall of over 0.5 meV per formula unit was kept. The reversed states and any minimum on a route weren't tested so. The cations are in one fixed quasi-random arrangement. Coordinations are Hoppe's effective ones, with their weighted bond lengths. The dopants' and vacancies' sites aren't searched again in the reversed state, so it can differ in energy. Uniform reversal is a climbing elastic band on which the rows of anions along c are held in step, as is the ions' net shift along a and b. The atoms are otherwise free. A barrier is its top over the starting state. That top wasn't tested for a second unstable direction, so a lower way may lie beside it. The polarisation is half the charge that a reversal moves along c, by Berry phases. Those phases, and the images' and the reversed state's energies, are at (¼, ¼, ¼). The steepest slope is the field along c at which the band's own path would run downhill throughout. Nothing is relaxed in a field, so it only estimates the intrinsic coercive field. Real films switch by nuclei and moving walls, at lower fields. The free path holds no atoms, and its barrier depends on the cell's size. It was searched with PET-MAD, on which its way between the saddles rests. The other methods have only the saddle that is highest in the main one.", "known_errors": ["The checks against measurements give mean differences, for r²SCAN+rVV10 unless another method is named. Our marks were set beforehand. A value's is in brackets, and changes between compositions or stresses have to be within 50% of their size, with 80% going the right way.", "The polarisation by the tetragonal route, against spontaneous ones inferred from Y-doped HfO2 films: 12% off on 3 values (mark 20%). This met our marks.", "That polarisation, against √3 times the remanent one of (111) HfO2 films with Ce, Y or Zr: 2.1 times as large on 5 values (mark 20%); the changes are 46% off; 2 of 2 go the right way. This missed our marks. A remanent value counts only the part of a film that is polar and switches.", "The steepest slope of a uniform reversal's energy against its polarisation, on the route where it's least, against the coercive fields along c of (111) HfO2 films with Ce, Y or Zr: 7.7 times as large on 5 values (mark 50%). This missed our marks. Films switch by nuclei and moving walls.", "Barriers have no measured values. Other dopants weren't checked, nor the effects of vacancies or strain.", "VASP's r²SCAN+rVV10 differs by 4% on 22 barriers (of 74 meV per formula unit on average).", "In undoped crystals, on 24 barriers (of 106 meV per formula unit on average), the differences from the RPA are 5% for r²SCAN+rVV10, 7% for r²SCAN, 5% for PBEsol, 9% for LDA and 12% for HSE06.", "The free path is searched twice, the second time harder, and the lower sound one is kept. ", "Our DFT code warns that the Berry phases' mesh is coarse, but 2×2×4 k-points changed 15 polarisations by 0.3% at most.", "Another quasi-random arrangement of the dopants changed 48 uniform barriers by 11% on average, and 37 meV per formula unit at most."], "doubts": ["Some of these results are doubtful; see the notes after them."], "starting_state": {"r²SCAN+rVV10": {"a_b_c_A": [5.286, 5.056, 5.1], "volume_per_cation_site_A3": 34.08, "by_element": {"Pb": {"coordination": 5.9, "bond_A": 2.425, "bader_charge_e": 1.36}, "Zr": {"coordination": 6.6, "bond_A": 2.143, "bader_charge_e": 2.69}, "O": {"coordination": 3.4, "bond_A": 2.145, "bader_charge_e": -1.34}}, "mean_anion_shifts_from_fluorite_A": {"tetragonal_along_a": 0.357, "polar_along_c": 0.286, "antipolar_along_c": 0.284}}, "gap_eV": {"r²SCAN+rVV10": 3.41, "HSE06": 4.17}}, "uniform_reversal": {"by the tetragonal structure": {"motion": "The threefold oxygens go back through their fluorite sites, and the same layers end polar.", "barrier_meV_per_formula_unit": {"r²SCAN+rVV10": 46.2, "r²SCAN": 44.0, "PBEsol": 43.8, "LDA": 42.1, "HSE06": 43.0}, "polarisation_uC_per_cm2": {"r²SCAN+rVV10": 47.5, "r²SCAN": 45.3, "PBEsol": 48.5, "LDA": 50.3}, "steepest_slope_as_a_field_there_and_back_MV_per_cm": {"r²SCAN+rVV10": [9.4, 3.1], "r²SCAN": [9.0, 3.0], "PBEsol": [9.1, 3.6], "LDA": [9.1, 5.8]}, "reversed_state's_energy_meV_per_formula_unit": {"r²SCAN+rVV10": 39.1, "r²SCAN": 37.0, "PBEsol": 35.0, "LDA": 36.0}, "r²SCAN+rVV10": {"tetragonal_minimum": "yes", "anions'_mean_travel_against_the_cations_A": 0.517, "effective_charge_of_an_anion_over_that_travel_e": -1.99, "images": {"charge_switched_uC_per_cm2": [0.0, 6.6, 13.1, 20.0, 28.2, 36.7, 47.5, 58.9, 68.3, 78.0, 82.8, 88.8, 95.0], "energy_meV_per_formula_unit": [0.0, 5.5, 17.6, 29.5, 34.4, 30.9, 26.1, 31.4, 41.0, 46.1, 45.2, 41.6, 39.1], "largest_force_left_eV_per_A": 0.03}}, "top": {"r²SCAN+rVV10": {"a_b_c_A": [5.258, 5.099, 5.106], "volume_per_cation_site_A3": 34.22, "by_element": {"Pb": {"coordination": 5.7, "bond_A": 2.397, "bader_charge_e": 1.36}, "Zr": {"coordination": 6.3, "bond_A": 2.137, "bader_charge_e": 2.69}, "O": {"coordination": 3.2, "bond_A": 2.14, "bader_charge_e": -1.34}}, "mean_anion_shifts_from_fluorite_A": {"tetragonal_along_a": 0.315, "polar_along_c": -0.133, "antipolar_along_c": -0.112}}, "gap_eV": {"r²SCAN+rVV10": 3.27, "HSE06": 4.01}}}, "with the layers changing roles": {"motion": "The spacer layers turn polar as the polar ones turn into spacers. Halfway is the Pbcn structure, or the tetragonal one where the antipolar shift vanishes.", "barrier_meV_per_formula_unit": {"r²SCAN+rVV10": 49.7, "r²SCAN": 47.1, "HSE06": 46.3}, "polarisation_uC_per_cm2": {"r²SCAN+rVV10": 49.6, "r²SCAN": 47.1, "PBEsol": 50.0, "LDA": 52.1}, "steepest_slope_as_a_field_there_and_back_MV_per_cm": {"r²SCAN+rVV10": [9.7, 7.2], "r²SCAN": [9.0, 7.1], "PBEsol": [9.2, 7.3], "LDA": [9.1, 6.8]}, "reversed_state's_energy_meV_per_formula_unit": {"r²SCAN+rVV10": 26.1, "r²SCAN": 24.2, "PBEsol": 24.5, "LDA": 26.6}, "antipolar_shift_near_halfway_A": {"r²SCAN+rVV10": 0.03, "r²SCAN": 0.03, "PBEsol": 0.03, "LDA": 0.03}, "r²SCAN+rVV10": {"anions'_mean_travel_against_the_cations_A": 0.545, "effective_charge_of_an_anion_over_that_travel_e": -1.97, "images": {"charge_switched_uC_per_cm2": [0.0, -1.3, 0.6, 1.3, 7.4, 13.2, 19.8, 26.9, 35.5, 43.6, 56.3, 65.9, 74.8, 80.7, 87.0, 93.0, 99.1], "energy_meV_per_formula_unit": [0.0, 0.5, 0.3, 0.2, 6.3, 17.5, 29.7, 37.7, 38.8, 34.3, 35.4, 44.2, 49.6, 47.1, 38.9, 30.1, 26.1], "largest_force_left_eV_per_A": 0.07}}, "top": {"r²SCAN+rVV10": {"a_b_c_A": [5.256, 5.102, 5.108], "volume_per_cation_site_A3": 34.25, "by_element": {"Pb": {"coordination": 6.2, "bond_A": 2.415, "bader_charge_e": 1.38}, "Zr": {"coordination": 6.3, "bond_A": 2.134, "bader_charge_e": 2.69}, "O": {"coordination": 3.2, "bond_A": 2.138, "bader_charge_e": -1.35}}, "mean_anion_shifts_from_fluorite_A": {"tetragonal_along_a": 0.309, "polar_along_c": -0.117, "antipolar_along_c": 0.117}}, "gap_eV": {"r²SCAN+rVV10": 3.39, "HSE06": 4.15}}}, "across the cation planes": {"motion": "The threefold oxygens go on through a plane of cations, by the Pbcm structure. That moves charge the opposite way to the other two routes.", "barrier_meV_per_formula_unit": {"r²SCAN+rVV10": 123.3, "r²SCAN": 136.0, "PBEsol": 128.5, "LDA": 124.6, "HSE06": 156.1}, "polarisation_uC_per_cm2": {"r²SCAN+rVV10": 64.7, "r²SCAN": 66.2, "PBEsol": 64.6, "LDA": 64.5}, "steepest_slope_as_a_field_there_and_back_MV_per_cm": {"r²SCAN+rVV10": [13.2, 13.2], "r²SCAN": [14.1, 14.1], "PBEsol": [13.9, 13.9], "LDA": [13.8, 13.8]}, "reversed_state's_energy_meV_per_formula_unit": {"r²SCAN+rVV10": 0.0, "r²SCAN": 0.0, "PBEsol": 0.0, "LDA": 0.0}, "r²SCAN+rVV10": {"anions'_mean_travel_against_the_cations_A": 0.683, "effective_charge_of_an_anion_over_that_travel_e": -2.05, "images": {"charge_switched_uC_per_cm2": [0.0, 8.5, 19.9, 33.7, 48.9, 64.7, 80.4, 95.6, 109.5, 120.8, 129.3], "energy_meV_per_formula_unit": [0.0, 7.7, 33.1, 71.7, 108.1, 123.1, 108.1, 71.7, 33.2, 7.7, 0.0], "largest_force_left_eV_per_A": 0.05}}, "top": {"r²SCAN+rVV10": {"a_b_c_A": [5.31, 5.001, 5.006], "volume_per_cation_site_A3": 33.23, "by_element": {"Pb": {"coordination": 5.5, "bond_A": 2.401, "bader_charge_e": 1.36}, "Zr": {"coordination": 6.0, "bond_A": 2.124, "bader_charge_e": 2.67}, "O": {"coordination": 3.0, "bond_A": 2.113, "bader_charge_e": -1.34}}, "mean_anion_shifts_from_fluorite_A": {"tetragonal_along_a": 0.365, "polar_along_c": 0.616, "antipolar_along_c": 0.616}}, "gap_eV": {"r²SCAN+rVV10": 3.39, "HSE06": 4.14}}}}, "easiest_uniform_route": {"r²SCAN+rVV10": "by the tetragonal structure", "r²SCAN": "by the tetragonal structure", "PBEsol": "by the tetragonal structure", "LDA": "by the tetragonal structure", "HSE06": "by the tetragonal structure"}, "lowest_free_path_found": {"search": "PET-MAD relaxed 14 paths, towards 3 reversed states. The one that was kept, by its r²SCAN+rVV10 top, began as the route by the tetragonal structure, taken as a moving front. It has 2 high summits in PET-MAD, of which r²SCAN+rVV10 refined 1.", "barrier_meV_per_formula_unit": {"r²SCAN+rVV10": 39.9, "r²SCAN": 38.7, "PBEsol": 37.3, "HSE06": 37.6}, "r²SCAN+rVV10": {"barrier_eV_per_cell": 1.28, "barrier_over_the_lowest_uniform_one": 0.86, "rows_of_oxygen_at_the_top": {"under a fifth of the way": 0, "on their way": 4, "over four fifths of the way": 4}}, "top": {"r²SCAN+rVV10": {"a_b_c_A": [5.246, 5.099, 5.108], "volume_per_cation_site_A3": 34.16, "by_element": {"Pb": {"coordination": 6.2, "bond_A": 2.427, "bader_charge_e": 1.37}, "Zr": {"coordination": 6.4, "bond_A": 2.139, "bader_charge_e": 2.69}, "O": {"coordination": 3.2, "bond_A": 2.143, "bader_charge_e": -1.34}}, "mean_anion_shifts_from_fluorite_A": {"tetragonal_along_a": 0.307, "polar_along_c": -0.122, "antipolar_along_c": -0.095}}, "gap_eV": {"r²SCAN+rVV10": 3.44, "HSE06": 4.2}}}, "changes": {"from": "ZrO2, stress-free", "the barrier to uniform reversal by the tetragonal structure, in meV per formula unit": {"r²SCAN+rVV10": 4.0, "r²SCAN": 3.2, "PBEsol": 2.3, "LDA": 3.1, "HSE06": 1.9, "methods_agree_on_the_sign": "too close to tell"}, "the barrier to uniform reversal with the layers changing roles, in meV per formula unit": "Not compared, as the two cases' bands pass by different structures halfway.", "the barrier to uniform reversal across the cation planes, in meV per formula unit": {"r²SCAN+rVV10": -5.8, "r²SCAN": -6.4, "PBEsol": -6.3, "LDA": -6.1, "HSE06": -7.7, "methods_agree_on_the_sign": "yes"}, "the barrier on the lowest free path found, in meV per formula unit": {"r²SCAN+rVV10": -2.3, "r²SCAN": -2.1, "PBEsol": -4.3, "HSE06": -3.3, "methods_agree_on_the_sign": "yes among these, but there is no value in LDA", "note": "The two paths differ in kind, as only one has its rows in step at its top."}, "the polarisation that reverses by the tetragonal structure, in μC/cm²": {"r²SCAN+rVV10": -6.2, "r²SCAN": -6.4, "PBEsol": -6.0, "LDA": -6.1, "methods_agree_on_the_sign": "yes"}, "the polarisation that reverses across the cation planes, in μC/cm²": {"r²SCAN+rVV10": -1.8, "r²SCAN": -1.6, "PBEsol": -1.6, "LDA": -1.6, "methods_agree_on_the_sign": "yes"}}, "r²SCAN+rVV10_structure_at_the_top_by_the_tetragonal_structure": {"cell_A": [[10.516, 0.0, 0.0], [0.0, 10.198, 0.0], [0.0, 0.0, 10.211]], "fractional_positions": {"Pb": "0.9786 0.9798 0.0018", "Zr": "0.9961 0.0066 0.5307; 0.0051 0.2370 0.2699; 0.0103 0.2489 0.7792; 0.9938 0.5063 0.0298; 0.9937 0.4977 0.5182; 0.0026 0.7522 0.2785; 0.0220 0.7342 0.7657; 0.2540 0.0039 0.2733; 0.2638 0.0112 0.7814; 0.2391 0.2457 0.0288; 0.2404 0.2489 0.5270; 0.2558 0.5063 0.2796; 0.2658 0.5093 0.7837; 0.2401 0.7465 0.0326; 0.2453 0.7540 0.5260; 0.4932 0.0069 0.0306; 0.4891 0.0070 0.5280; 0.5050 0.2454 0.2786; 0.5105 0.2539 0.7783; 0.4897 0.5085 0.0326; 0.4896 0.5069 0.5275; 0.5088 0.7450 0.2848; 0.5170 0.7493 0.7798; 0.7556 0.0037 0.2798; 0.7470 0.0171 0.7675; 0.7383 0.2437 0.0279; 0.7438 0.2528 0.5226; 0.7597 0.5028 0.2786; 0.7656 0.5112 0.7797; 0.7378 0.7408 0.0379; 0.7522 0.7536 0.5310", "O": "0.1465 0.1235 0.1558; 0.1022 0.1172 0.3997; 0.1468 0.1142 0.6475; 0.1144 0.1227 0.8953; 0.0785 0.3557 0.1215; 0.1608 0.3628 0.3767; 0.0800 0.3538 0.6210; 0.1715 0.3608 0.8723; 0.1410 0.6128 0.1510; 0.1040 0.6207 0.4016; 0.1508 0.6196 0.6539; 0.1140 0.6154 0.9027; 0.0963 0.8570 0.1388; 0.1613 0.8638 0.3803; 0.0902 0.8576 0.6238; 0.1689 0.8567 0.8707; 0.3929 0.1389 0.1494; 0.3522 0.1345 0.3992; 0.3954 0.1419 0.6497; 0.3601 0.1428 0.9010; 0.3289 0.4007 0.1212; 0.4135 0.3935 0.3749; 0.3294 0.4004 0.6231; 0.4229 0.4040 0.8718; 0.3908 0.6416 0.1522; 0.3548 0.6353 0.4005; 0.4029 0.6431 0.6504; 0.3627 0.6442 0.9016; 0.3355 0.8997 0.1193; 0.4109 0.8896 0.3799; 0.3378 0.8981 0.6262; 0.4276 0.9018 0.8704; 0.6408 0.1098 0.1489; 0.6026 0.1158 0.3983; 0.6419 0.1276 0.6456; 0.6040 0.1210 0.8982; 0.5774 0.3527 0.1212; 0.6631 0.3570 0.3716; 0.5828 0.3654 0.6241; 0.6721 0.3634 0.8730; 0.6380 0.6099 0.1562; 0.6069 0.6166 0.4054; 0.6537 0.6293 0.6562; 0.6119 0.6210 0.9060; 0.5822 0.8548 0.1299; 0.6602 0.8613 0.3869; 0.5973 0.8771 0.6398; 0.6885 0.8703 0.8901; 0.8852 0.1310 0.1482; 0.8541 0.1312 0.4000; 0.8943 0.1348 0.6464; 0.8481 0.1525 0.8835; 0.8292 0.3948 0.1179; 0.9114 0.3865 0.3717; 0.8301 0.3972 0.6216; 0.9255 0.4099 0.8654; 0.8926 0.6281 0.1535; 0.8530 0.6314 0.4024; 0.9041 0.6291 0.6463; 0.8656 0.6585 0.8980; 0.8340 0.8679 0.1552; 0.9071 0.8838 0.3968; 0.8509 0.8829 0.6569"}}, "notes_on_the_results": {"doubts": ["The structure found as the free path's top lies no higher than an end of its path in LDA (33.8 meV per formula unit), so it's no top there, and isn't given as a barrier."]}, "run_times": ["tighter r²SCAN+rVV10 relaxations of the phases in our DFT code, 4 runs (95 atoms): 55 to 193 s each on 8 vCPUs (AMD EPYC, Intel Xeon).", "one route's r²SCAN+rVV10 relaxations and elastic bands in our DFT code, with starts and steps from PET-MAD, 3 runs (95 atoms): 548 to 3,080 s each on 8 vCPUs (AMD EPYC, Intel Xeon).", "a search for paths with PET-MAD, and its r²SCAN+rVV10 saddles in our DFT code, 2 runs (95 atoms): 927 to 1,058 s each on 16 vCPUs (AMD EPYC, Intel Xeon 6975P-C).", "r²SCAN+rVV10 single points in our DFT code, with a search for lower electronic states and Bader charges (95 atoms): 607 s on 16 vCPUs (AMD EPYC).", "the phases, bands and saddle relaxed again in r²SCAN, in our DFT code, with steps from PET-MAD (95 atoms): 2,226 s on 8 vCPUs (Intel Xeon).", "tighter r²SCAN relaxations of the phases in our DFT code (95 atoms): 428 s on 8 vCPUs (Intel Xeon).", "r²SCAN single points in our DFT code, with a search for lower electronic states (95 atoms): 242 s on 16 vCPUs (AMD EPYC).", "the phases, bands and saddle relaxed again in PBEsol, in our DFT code, with steps from PET-MAD (95 atoms): 3,086 s on 8 vCPUs (Intel Xeon).", "tighter PBEsol relaxations of the phases in our DFT code (95 atoms): 132 s on 8 vCPUs (AMD EPYC).", "PBEsol single points in our DFT code, with a search for lower electronic states (95 atoms): 63 s on 16 vCPUs (AMD EPYC).", "the phases, bands and saddle relaxed again in LDA, in our DFT code, with steps from PET-MAD (95 atoms): 1,419 s on 8 vCPUs (Intel Xeon).", "tighter LDA relaxations of the phases in our DFT code (95 atoms): 253 s on 8 vCPUs (AMD EPYC).", "LDA single points in our DFT code, with a search for lower electronic states (95 atoms): 72 s on 16 vCPUs (AMD EPYC).", "HSE06 single points in our DFT code, with a search for lower electronic states (95 atoms): 1,729 s on 16 vCPUs (AMD EPYC).", "r²SCAN+rVV10 single points in our DFT code, with a search for lower electronic states and Berry phases (95 atoms): 2,419 s on 16 vCPUs (AMD EPYC 9755).", "r²SCAN single points in our DFT code, with a search for lower electronic states and Berry phases (95 atoms): 791 s on 16 vCPUs (AMD EPYC).", "PBEsol single points in our DFT code, with a search for lower electronic states and Berry phases (95 atoms): 867 s on 16 vCPUs (AMD EPYC).", "LDA single points in our DFT code, with a search for lower electronic states and Berry phases (95 atoms): 254 s on 16 vCPUs (AMD EPYC).", "HSE06 single points in our DFT code, with a search for lower electronic states (95 atoms): 13 s on one H100."]}